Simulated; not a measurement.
{"formula": "RuRh5B4", "space_group": "C2/m", "property": "Bader charges", "method": {"name": "r²SCAN, with Bader's analysis of the density", "program": "our DFT code", "known_error": "In our tests on over 100 crystals, our DFT code's and VASP's mean charges of an element differed by 0.01 e in the median, and by about 0.3 e at most, in perchlorates, where our DFT code's match a calculation with all the electrons."}, "notes": ["Sites are numbered by element in the order of the structure's list, and are given only where an element's atoms differ by 0.05 e or more.", "A Bader charge is not an oxidation state: in a salt it's usually smaller, and in an alloy it also counts how the atoms share the space.", "Our own script averages the atoms' charges, and gives any maximum of the density on a bond between two like atoms of a non-metal or metalloid to those atoms.", "Electrons between the atoms, as in an electride, count as an atom's unless the density has a maximum there."], "values": {"mean_charges_e": {"Ru": 0.16, "Rh": -0.14, "B": 0.14}, "charges_of_unlike_sites_e": {"Rh1": -0.03, "Rh2": -0.18, "Rh3": -0.15, "B1": 0.16, "B2": 0.11}, "mean_basin_volumes_Å3": {"Ru": 13.1, "Rh": 14.2, "B": 6.7}}, "structure": {"cell": {"a": 13.998, "b": 2.877, "c": 5.616, "beta": 101.08}, "sites": [["Ru", "2a", 0, 0, 0], ["Rh", "2c", 0, 0, 0.5], ["Rh", "4i", 0.325, 0, 0.4195], ["Rh", "4i", 0.3253, 0, 0.9166], ["B", "4i", 0.1309, 0, 0.8118], ["B", "4i", 0.4361, 0, 0.7199]], "relaxed_in": "r²SCAN", "starting_structure": "a calculated one from the Alexandria database"}, "ground_state": {"method": "r²SCAN", "program": "our DFT code", "energy_above_hull_meV_per_atom": 47, "magnetic_order": "none"}, "run_times": {"this_property": ["Our DFT code, r²SCAN single point with Bader charges (10 atoms, 864 k-points): 17 s on 16 vCPUs (AMD EPYC)."]}}